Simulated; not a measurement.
{"formula": "ReNClF5", "space_group": "P2_1/m", "property": "spin–orbit splittings at the band edges", "method": {"name": "r²SCAN with spin–orbit coupling", "program": "dft", "known_error": "In our tests on 11 semiconductors with no atom heavier than tellurium, r²SCAN's split-off energies were typically 5% under the measured ones (in Carrier and Wei, arXiv:cond-mat/0403409), while its gaps are usually too narrow, and its spin splittings have had only one test against measurement (Sakano et al., arXiv:1205.3005)."}, "notes": ["The bands, and so the gap, were made self-consistent with spin–orbit coupling, with no atom moved.", "The crystal has an inversion, which with time reversal keeps every level twofold, so no band's spins are split.", "Coordinates of k are in the reciprocal axes of the conventional cell.", "The remaining notes are on the crystal's structure and ground state.", "In a crystal of molecules, the gap in r²SCAN+rVV10 was typically 35 to 45% narrower than by G₀W₀ in our tests."], "structure": {"cell": {"a": 4.702, "b": 8.217, "c": 6.345, "beta": 92}, "sites": [["Re", "2e", 0.0199, 0.25, 0.3117], ["N", "2e", 0.2291, 0.25, 0.5408], ["Cl", "2e", 0.4116, 0.25, 0.7526], ["F", "2e", 0.7815, 0.25, 0.0614], ["F", "4f", 0.2336, 0.5935, 0.5954], ["F", "4f", 0.2187, 0.0892, 0.1765]], "relaxed_in": "r²SCAN+rVV10", "starting_structure": "a calculated one from the Materials Project"}, "values": {"r²SCAN_gap_without_the_coupling_eV": 2.09, "r²SCAN_gap_with_the_coupling_eV": 2.05, "valence_top_at": "zone-boundary point k = (0.5, 0, −0.5)", "conduction_bottom_at": "zone-boundary point k = (0.5, 0, −0.5)", "valence_spin_splitting_meV": 0, "valence_spin_splitting_coefficient_α_eV_Å": 0, "conduction_spin_splitting_meV": 0, "conduction_spin_splitting_coefficient_α_eV_Å": 0}, "ground_state": {"method": "r²SCAN+rVV10", "program": "dft", "energy_above_hull_meV_per_atom": 110, "magnetic_order": "none"}, "notes_on_the_results": {"notes": ["Without the coupling, neither edge is a threefold level that lies clear of the other bands, so no split-off energy is given."]}, "run_times": {"this_property": ["r²SCAN single point, 2 runs (16 atoms): 8 s (40 k-points) and 21 s (144 k-points) on 4 vCPUs (AMD EPYC).", "r²SCAN single point with band energies, 2 runs (16 atoms, 40 k-points): 8 s (bands at 102 k-points) and 9 s (bands at 65 k-points) on 16 vCPUs (AMD EPYC).", "r²SCAN single point with band energies (16 atoms, 40 k-points, bands at 20 k-points): 16 s on 4 vCPUs (AMD EPYC).", "r²SCAN+SOC single point with band energies (16 atoms, 40 k-points, with a search for the band edges over many further k-points): 13 s on 16 vCPUs (AMD EPYC).", "Together these used 11 vCPU-minutes."]}}